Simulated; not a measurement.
{"formula": "Y2RhIr3", "space_group": "R-3m", "property": "plasma frequency and Fermi velocity", "method": {"name": "r²SCAN", "program": "The DFT code and BoltzTraP2 26.3.1", "known_error": "In our tests on 28 metals, its plasma frequencies missed the measured ones by 13% in the median and were mostly too high, most of all in the magnets Fe and FeSn, at 1.7 and 2.6 times the measured."}, "notes": ["BoltzTraP2 interpolated the bands from 1469 irreducible k-points. The sums over the Fermi surface are at 300 K, without spin–orbit coupling. The plasma frequency is Drude's, unscreened. All electrons are taken to have one mean free path λ, which isn't calculated. Correlations that make electrons heavier are left out."], "structure": {"cell": {"a": 5.324, "c": 13.03}, "sites": [["Y", "6c", 0, 0, 0.3756], ["Rh", "3a", 0, 0, 0], ["Ir", "9d", 0.5, 0, 0.5]], "relaxed_in": "r²SCAN", "starting_structure": "a calculated one from the Alexandria database"}, "values": {"plasma_frequency_eV": 2.71, "rms_fermi_velocity_1e5_m_per_s": 3.15, "resistivity_times_mean_free_path_1e-16_ohm_m2": 23.2, "lowest_plasma_frequency_eV": 2.69, "highest_plasma_frequency_eV": 2.72, "resistivity_times_mean_free_path_along_best_axis_1e-16_ohm_m2": 22.9, "resistivity_times_mean_free_path_along_worst_axis_1e-16_ohm_m2": 24.0}, "ground_state": {"method": "r²SCAN", "program": "dft", "energy_above_hull_meV_per_atom": 0, "magnetic_order": "none"}, "notes_on_the_results": {"notes": ["The plasma frequency is 2.72 eV in the ab plane and 2.69 along c, with a root mean square of 2.71. On their own k-mesh, these sums have 0.50 states per eV and atom at the Fermi level.", "The resistivity times λ is 22.9 × 10⁻¹⁶ Ω m² in the ab plane and 24.0 along c, with a harmonic mean of 23.2."]}, "run_times": {"this_property": ["r²SCAN single point with band energies, 2 runs (6 atoms, 432 k-points): 11 s (bands at 85 k-points) and 12 s (bands at 198 k-points) on 4 vCPUs (AMD EPYC).", "r²SCAN single point with band energies, 5 runs (6 atoms, 432 k-points): from 8 s (bands at 320 k-points) to 19 s (bands at 1,469 k-points) on 16 vCPUs (AMD EPYC), summing to 58 s.", "BoltzTraP2, band interpolation and Boltzmann transport, 4 runs (6 atoms, 5 bands): from 3 s (85 irreducible k-points) to 14 s (1,469 irreducible k-points) on 4 vCPUs (AMD EPYC), summing to 26 s.", "Together these used 19 vCPU-minutes."]}}